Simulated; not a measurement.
{"formula": "Pd2IrTe2", "space_group": "Ibam", "property": "orbital make-up of the electronic states", "method": {"name": "r²SCAN, with Löwdin's projections of the states", "program": "our DFT code", "known_error": "In our tests on 61 crystals, our DFT code and VASP agreed within 0.05 eV on a centre and 1 point on a share nine times in ten, but another choice of orbitals often changes a share by 10 to 60% of itself, and typically moves a centre by 0.1 eV, or by 0.3 for an early metal's d and 0.7 for a metal's p."}, "notes": ["Our DFT code projects the states on free atoms' orbitals, made orthogonal by Löwdin's method, and our own script averages over energy, so counts and shares are approximate.", "A shell's centre is the mean energy of the middle 80% of its filled states, over all its element's atoms, and its marks are the means around their 10% and 90% points. Its count includes its share of the bonds, so a formally empty shell has one too.", "Energies are from the Fermi level, and states are counted down to −12 eV, or −17 for Te 5s and Te 5p. A shell may have gaps between its marks, so its centre is a mean and needn't be a level. Weight in a distant band can pull a mark far out, and the centre too.", "Densities of states are of both spins, and are converged to about 5%, except beside narrow peaks and in dips. Those at the Fermi level are averaged over about 0.1 eV, so beside a steep edge they take in its tail.", "The rest of the states lies in shells that aren't named, such as most elements' outer s, or in no orbital, as between the atoms. Most metals' empty p shells aren't projected on, so their neighbours' counts and shares take in part of that weight.", "These states are calculated without spin–orbit coupling, which would split Ir 5d and Te 5p."], "structure": {"cell": {"a": 6.408, "b": 10.962, "c": 5.599}, "sites": [["Pd", "8j", 0.1388, 0.3913, 0], ["Ir", "4a", 0, 0, 0.25], ["Te", "8j", 0.2344, 0.1461, 0]], "relaxed_in": "r²SCAN", "starting_structure": "a calculated one from the Alexandria database"}, "values": {"filled_shells": {"Pd 4d": {"electrons_per_atom": 9.3, "centre_eV": -2.96, "lower_mark_eV": -5.0, "upper_mark_eV": -1.4}, "Ir 5d": {"electrons_per_atom": 8.0, "centre_eV": -3.36, "lower_mark_eV": -6.0, "upper_mark_eV": -1.2}, "Te 5s": {"electrons_per_atom": 1.8, "centre_eV": -12.55, "lower_mark_eV": -13.5, "upper_mark_eV": -5.8}, "Te 5p": {"electrons_per_atom": 4.0, "centre_eV": -4.8, "lower_mark_eV": -6.9, "upper_mark_eV": -1.2}}, "states_at_the_fermi_level_per_eV_per_atom": 0.29, "mean_states_per_eV_per_atom_in_ranges_from_the_fermi_level": {"−1.5 to 0 eV": 0.6, "−0.3 to 0 eV": 0.32, "0 to 0.3 eV": 0.33, "0 to 1.5 eV": 0.51}, "shares_at_the_fermi_level_percent": {"Te 5p": 35, "Pd 4d": 32, "Ir 5d": 24, "Te 5s": 2, "the rest": 7}, "states_at_the_fermi_level_per_eV_per_atom_of_its_element": {"Pd 4d": 0.24, "Ir 5d": 0.35, "Te 5s": 0.018, "Te 5p": 0.26}}, "ground_state": {"method": "r²SCAN", "program": "our DFT code", "energy_above_hull_meV_per_atom": 75, "magnetic_order": "none"}, "notes_on_the_results": {"notes": ["Within 1.5 eV of the Fermi level the density of states, per eV and atom and averaged over about 0.1 eV, is highest (1.13) at −1.45 eV. Within 1.5 eV of the Fermi level it is lowest (0.29) at the Fermi level."]}, "run_times": {"this_property": ["Our DFT code, r²SCAN single point with density of states (10 atoms, 7×7×7 k-mesh, 13×13×13 k-mesh for the density of states): 40 s on 16 vCPUs (AMD EPYC)."]}}